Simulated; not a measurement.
{"formula": "Li3Mg2UO6", "space_group": "C2/m", "property": "magnetic ground state among collinear orders", "method": {"name": "r²SCAN+U (U = 1 eV on uranium)", "program": "dft", "known_error": "On oxides and halides of Ce and uranium we have tested it on only two measured magnets, which are too few to give its error."}, "notes": ["The moments are spins alone, and a site's is that within a sphere whose radius is about 0.4 of its atom's shortest bond.", "The values with spin–orbit coupling rest on a further run, with no atom moved and the spins started along c. All the others leave it out. A small change in an actinide's spin doesn't show that the coupling matters little.", "The moments on uranium are the spins alone, without the orbital moment, which opposes the spin and is usually as large or larger. The real moments on uranium, and their order, may be quite different, or they may vanish.", "In our tests on UO₂, CeO₂ and CeF₃, the gap in r²SCAN+U was about 1 to 3 eV too narrow (against the measured gaps in Chen and Kaltsoyannis, J. Phys. Chem. C 126, 11426, 2022; Lukens et al., Chemical Science, 2023; and Itoh et al., Journal of Luminescence, 2009).", "With spin–orbit coupling a gap in r²SCAN+U is usually too narrow, so it needn't be nearer the real one than the gap without."], "caution": "Some of these results are doubtful; see the notes after them.", "structure": {"cell": {"a": 5.328, "b": 9.445, "c": 5.166, "beta": 107.52}, "sites": [["Li", "2a", 0, 0, 0], ["Li", "4g", 0, 0.3031, 0], ["Mg", "4h", 0, 0.1673, 0.5], ["U", "2d", 0, 0.5, 0.5], ["O", "4i", 0.2288, 0, 0.726], ["O", "8j", 0.2396, 0.3305, 0.7345]], "relaxed_in": "r²SCAN+U (U = 1 eV on uranium)", "starting_structure": "a calculated one from the Alexandria database"}, "values": {"magnetic_order": "ferromagnetic", "kind_of_order_is_decided_in_this_method": false, "net_moment_μB_per_formula_unit": 1.0, "magnetisation_T": 0.094, "site_moments_μB": {"U": 0.88}, "with_spin_orbit": {"sizes_of_spin_moments_μB": {"U": 0.82}, "net_spin_moment_μB_per_formula_unit": 0.95}, "without_it_on_the_same_k_points": {"sizes_of_spin_moments_μB": {"U": 0.88}, "net_spin_moment_μB_per_formula_unit": 1.0}, "list_of_orders": [{"order": "spins opposed in all of the U–U pairs at 5.17 Å, none at 5.33 Å and none at 5.42 Å", "energy_meV_per_magnetic_atom": 0.0}, {"order": "parallel spins", "energy_meV_per_magnetic_atom": 0}, {"order": "spins opposed in none of the U–U pairs at 5.17 Å, none at 5.33 Å and all at 5.42 Å", "energy_meV_per_magnetic_atom": 0.5}, {"order": "spins opposed in all of the U–U pairs at 5.17 Å, none at 5.33 Å and all at 5.42 Å", "energy_meV_per_magnetic_atom": 0.6}]}, "ground_state": {"method": "r²SCAN+U", "program": "dft", "energy_above_hull_meV_per_atom": 49}, "notes_on_the_results": {"notes": ["By their coarse meshes of k-points, the list's energies can be several meV off.", "The lowest orders that were compared lie within 1 meV per magnetic atom of each other, so in this method the crystal would order only below about 10 K, if at all, unless other pairs of spins couple more strongly.", "The magnetic order is undecided, since the lowest states are too close to rank with confidence. One of them has opposed spins and no net moment, and the values are for another.", "This is the lowest state found from seven collinear starts. The list's distances and energies, per U, are from rougher runs with fewer k-points, on the structure relaxed from parallel spins. With the full k-points, and relaxed only where that promised a gain, the best other state lies within 0.1 meV per U of it. In the rougher runs, an opposed order at +0.6 meV per U has a gap in r²SCAN+U that is 0.07 eV wider than parallel spins'. The list leaves out further states, from +0.8 up.", "The electrons with a U may settle in several states, and this is the lowest that a search found in this cell."]}}